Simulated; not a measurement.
{"formula": "Sr2TiWO6", "space_group": "P-1", "property": "lattice thermal conductivity", "of": {"temperature_K": 300}, "method": {"name": "harmonic phonons by finite displacements in r²SCAN+U", "program": "Our DFT code for the forces and phonopy 4.13 for the interpolation, with our own scripts for the force constants and sums", "known_error": "In our tests of r²SCAN, 11 of 136 crystals with a measured structure had an imaginary mode, and in 7 crystals whose lowest mode was at 20i to 73i cm⁻¹, VASP's lay within 9 cm⁻¹ of it."}, "notes": ["Wavevectors q are in the reciprocal axes of the conventional cell.", "The values leave out spin–orbit coupling.", "The remaining notes are on the crystal's structure and ground state.", "The gap in r²SCAN+U may be too narrow, but a U on Mo or W can also open a gap in a crystal that is really a metal.", "The magnetic orders were compared without spin–orbit coupling, which is strong on W, and can change which is lowest.", "r²SCAN+U can choose the wrong magnetic order, or give one to a crystal that really has none.", "With a U, an order of the d orbitals can distort a crystal far more than it really does."], "caution": "Some of these results are doubtful; see the notes after them.", "structure": {"cell": {"a": 5.547, "b": 5.547, "c": 5.594, "alpha": 60.62, "beta": 60.68, "gamma": 89.94}, "sites": [["Sr", "2i", 0.2504, 0.7488, 0.5001], ["Ti", "1a", 0, 0, 0], ["W", "1e", 0.5, 0.5, 0], ["O", "2i", 0.209, 0.2799, 0.0071], ["O", "2i", 0.2373, 0.252, 0.5132], ["O", "2i", 0.2902, 0.7937, 0.9867]], "relaxed_in": "r²SCAN+U (U = 1.4 eV on Ti and 3 eV on W)", "starting_structure": "a calculated one from the Alexandria database"}, "values": {"conductivity_W_per_m_K": null}, "ground_state": {"method": "r²SCAN+U", "program": "our DFT code", "energy_above_hull_meV_per_atom": 45, "magnetic_order": "antiferromagnetic"}, "notes_on_the_results": {"notes": ["No conductivity was calculated, since the Boltzmann equation needs every phonon to be real.", "There are imaginary modes at 6 of the 8 wavevectors that were calculated. The lowest calculated mode is 668i cm⁻¹ at q = (1/2, 0, 0). It has 87% of its kinetic energy on O and 12% on Ti. O moves furthest. So the crystal, as calculated, would distort at 0 K. But the noise in the force constants is put at 2.04 eV/Å², far above the usual. With a Hubbard U that can mean that the slightest shifts rearrange the electrons, so that the forces aren't proportional to them. The size of that frequency then means little.", "With a Hubbard U, so large an imaginary mode, beside unusually noisy force constants, probably means that the electrons' calculated state is itself unstable, or nearly so, to an order of charges or orbitals that its cell or symmetry leaves out. It then doesn't show that the real crystal distorts. So none of its frequencies counts as a value.", "Its d or f orbitals are ordered, and how its modes split depends on which of their states the search found.", "The remaining notes are on the crystal's structure and ground state.", "The crystal's relaxation began in space group C2/m with 10 atoms in the primitive cell, and didn't keep that symmetry.", "The lowest calculated mixture of competing phases rests on the fitted energy of W, with which that metal's compounds are usually off by 0.1 eV for each of its atoms, and seldom by over 0.3. Alloys and other metal-rich compounds of W are left out in r²SCAN+U, and one of them might lower the mixture."]}, "run_times": {"this_property": ["Our DFT code, r²SCAN+U single point, 151 runs (spin-polarised): from 21 s (20 atoms, 240 k-points) to 21 min (40 atoms, 120 k-points) on 16 vCPUs, summing to 10 h.", "Our DFT code, PBEsol+U single point, 4 runs (20 atoms, spin-polarised): from 7 s (24 k-points, light settings) to 21 s (36 k-points) on 4 vCPUs (Intel Xeon), summing to 59 s.", "Our DFT code, PBEsol+U single point (20 atoms, 192 k-points, spin-polarised): 31 s on 16 vCPUs (Intel Xeon).", "Our DFT code, PBEsol+U search for the lowest filling of the orbitals, 2 runs (20 atoms, 12 k-points, spin-polarised, light settings): 10 to 46 s each on 4 vCPUs (Intel Xeon).", "Our DFT code, PBEsol+U relaxation, 2 runs (20 atoms, spin-polarised): 17 s (72 k-points, 10 steps) and 27 s (150 k-points, 2 steps) on 16 vCPUs.", "Our DFT code, PBEsol+U single point with band energies, 2 runs (20 atoms, 150 k-points, spin-polarised): 42 s (bands at 82 k-points) and 59 s (bands at 275 k-points) on 16 vCPUs (Intel Xeon).", "Our DFT code, PBEsol+U DFPT permittivity and Born charges with their ground state (20 atoms, 96 k-points, further k-points of its own for the field's response, spin-polarised): 4.8 min on 16 vCPUs (Intel Xeon).", "phonopy, phonon spectrum and thermal properties from given force constants (10 atoms): 5 s on 4 vCPUs (AMD EPYC).", "phonopy, phonon density of states from given force constants (10 atoms): 3 s on 4 vCPUs (AMD EPYC).", "Together these used 165 vCPU-hours."]}}